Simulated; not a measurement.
{"formula": "ScPt2Sn", "space_group": "Cmcm", "property": "relaxed structure and formation energy", "method": {"name": "r²SCAN", "program": "our DFT code", "known_error": "On alloys and other crystals with few anions or none in our tests, it missed measured formation enthalpies by 0.05 eV per atom and volumes by 1.5% on average. Its competing phases and elements may have used any of our builds. Put on one zero, their energies agreed within 0.13 meV per atom in nine of ten, but about one magnetic run in fifty ended in another state."}, "notes": ["A learned potential took the relaxation's first steps, and DFT finished it. No distortion of lower symmetry was looked for, except any that an order of spins or orbitals brings, so the crystal may be unstable against one.", "The values with spin–orbit coupling rest on a further run, with no atom moved. All the others leave it out. In our tests on six compounds, our DFT code and VASP differed by 0.01 eV per atom on average in the coupling's effect on the formation energy.", "The hull is built from a list of measured and predicted phases of these elements, in the same method. Most of those were relaxed by a learned potential and then loosely by DFT, which in a few left the potential's cell as it was.", "In our tests the cohesive energies of 22 transition metals missed by 0.4 eV per atom on average, and a compound carries its elements' errors in proportion.", "The states at the Fermi level are averaged over about 0.1 eV.", "The formation energy is relative to hcp Sc (ferromagnetic in r²SCAN, unlike the real metal; the moments lower that metal by about 40 meV per Sc atom), fcc Pt and grey Sn.", "r²SCAN puts grey tin, the reference for Sn, about 0.1 eV per atom too far below white tin, the metal (against the real difference in Mehl et al., arXiv:2010.07168). So a metal's formation energy can be about 0.1 eV too high for each Sn atom, as our fit to measured intermetallics also finds, with a wide scatter. That changes its energy above the hull only where elemental Sn is a competing phase."], "values": {"formation_energy_eV_per_atom": -0.994, "energy_above_hull_meV_per_atom": 34, "cohesive_energy_eV_per_atom": 5.66, "band_gap_eV": 0.0, "states_at_fermi_level_per_eV_per_atom": 0.31, "unenhanced_sommerfeld_coefficient_mJ_per_K2_per_mol_of_atoms": 0.73, "density_g_per_cm3": 12.37, "volume_Å3_per_atom": 18.59, "magnetic_order": "none", "formation_energy_with_spin_orbit_eV_per_atom": -0.961, "band_gap_with_spin_orbit_eV": 0.0, "states_at_fermi_level_with_spin_orbit_per_eV_per_atom": 0.31, "dimensions_of_bonding": 3, "is_polar": false, "nearest_neighbours_Å": {"Pt–Sn": 2.73, "Sc–Pt": 2.8}, "neighbours": {"Sc": "8 Pt (4 at 2.80 and 4 at 2.95 Å), 3 Sn (2 at 3.24 and 1 at 3.28 Å) and 4 Sc (2 at 3.45 and 2 at 3.63 Å)", "Pt": "3 Sn (1 at 2.73 and 2 at 2.76 Å), 4 Sc (2 at 2.80 and 2 at 2.95 Å) and 2 Pt at 2.82 and 2.86 Å", "Sn": "6 Pt (2 at 2.73 and 4 at 2.76 Å) and 3 Sc (2 at 3.24 and 1 at 3.28 Å)"}, "shortest_distances_of_other_pairs_Å": {"Sn–Sn": 3.45}, "lowest_mixture_of_other_formulas": [{"formula": "ScPtSn", "space_group": "F-43m", "share_of_atoms": 0.5, "formation_energy_eV_per_atom": -1.107, "structure_is_from": "OQMD"}, {"formula": "ScPt3", "space_group": "Pm-3m", "share_of_atoms": 0.333, "formation_energy_eV_per_atom": -1.119, "structure_is_from": "the Materials Project"}, {"formula": "PtSn", "space_group": "P6_3/mmc", "share_of_atoms": 0.167, "formation_energy_eV_per_atom": -0.607, "structure_is_from": "the Materials Project"}], "energy_above_that_mixture_meV_per_atom": 34}, "measured": ["Measured on ScSnPt2 (Fm-3m): volume 17.28 Å³/atom (diffraction)."], "structure": {"cell": {"a": 3.451, "b": 12.054, "c": 7.149}, "sites": [["Sc", "4c", 0, 0.0253, 0.25], ["Pt", "8f", 0, 0.3866, 0.0498], ["Sn", "4c", 0, 0.7532, 0.25]], "relaxed_in": "r²SCAN", "before_relaxation": {"source": "a calculated one from the Alexandria database", "space_group": "Cmcm", "cell": {"a": 3.426, "b": 12.337, "c": 7.161}, "sites": [["Sc", "4c", 0, 0.0252, 0.25], ["Pt", "8f", 0, 0.388, 0.0479], ["Sn", "4c", 0, 0.7531, 0.25]]}}, "repeats": [{"of": "relaxation and ground state", "report": ["VASP relaxed ScPt₂Sn again in r²SCAN, from our DFT code's structure but with its own starting spins, with VASP's own PAW files and energies of the elements. Our DFT code's values are in brackets.", "It has space group Cmcm, with a = 3.441 Å (3.451 Å), b = 12.091 Å (12.054 Å), c = 7.149 Å (7.149 Å), and no atom shifted by more than 0.003 Å within the cell.", "Formation energy: −0.995 eV per atom (−0.994).", "Volume: 18.59 Å³ per atom (18.59).", "Gap: 0.00 eV (0.00)."], "run_times": {"this_calculation": ["The learned potential PET-OMat, finite-difference Hessian to precondition DFT's relaxation, 2 runs (8 atoms): 8 to 10 s each on 4 vCPUs (AMD EPYC)."]}}], "notes_on_the_results": {"notes": ["Another structure of this formula, one built by analogy with a form of YPt₂Sn, in space group P6_3/mmc, lies 19 meV per atom below the crystal. That structure has a formation energy of −1.012 eV per atom and 18.6 Å³ per atom, and is listed with 8 atoms in its primitive cell. On its own mesh of k-points, that structure's gap is zero in r²SCAN.", "The ScPtSn in the mixture lies 28 meV per atom below a measured form, which is in space group P-62c (COD 7222598).", "The relaxed crystal is itself among the listed phases, one built by analogy with a form of ScPt₂Si.", "No lower state came from starting with parallel spins."]}, "run_times": {"relaxation_and_ground_state": ["The learned potential PET-MAD, first guess at the structure, which DFT may not use (8 atoms): 11 s on 4 vCPUs (AMD EPYC).", "Our DFT code, r²SCAN single point, 5 runs (8 atoms): from 8 s (240 k-points, light settings) to 18 s (600 k-points) on 4 vCPUs (AMD EPYC), summing to 62 s.", "Our DFT code, r²SCAN relaxation, 2 runs (8 atoms): 11 s (270 k-points, 6 steps) and 18 s (600 k-points, 4 steps) on 16 vCPUs.", "Our DFT code, r²SCAN single point with band energies (8 atoms, 288 k-points, bands at 286 k-points): 30 s on 16 vCPUs (Intel Xeon).", "Our DFT code, r²SCAN single point with density of states (8 atoms, 144 k-points, 1,152-point k-mesh for the density of states): 8 s on 16 vCPUs (AMD EPYC).", "Our DFT code, r²SCAN+SOC single point with density of states (8 atoms, 144 k-points, 1,152-point k-mesh for the density of states): 24 s on 16 vCPUs (AMD EPYC).", "Together these used 29 vCPU-minutes."]}}